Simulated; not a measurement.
{"material": "Im-3m Fe(110) on P6₃/mmc Ti(0001)", "family": "joints between two conductors", "design": {"substrate": "Ti", "film": "Fe", "fit": 1}, "method": "One abrupt interface between two stoichiometric slabs in vacuum, at 0 K, with the film strained to the substrate. Indices are on the axes of each space group's standard setting. Each crystal was relaxed beforehand in r²SCAN+rVV10 in VASP. The learned potential PET-MAD ranked its faces and endings, and with D3 chose the arrangement, and but for magnetic metals and some other magnets set the film's thinning and inner displacements and each slab's far face, which DFT holds as they are. r²SCAN+rVV10 in our DFT code (PAW, 480 eV, dipole correction) relaxed up to 6 Å on each side of the interface, and the same atoms of each slab alone, for up to three pairs of endings. The values are those of the pair with the highest work of separation less the cost of its two cuts, which is the potential's less what the bare slabs gain in DFT. Ti, which isn't taken to be a magnet, has no spin as a bare slab in those relaxations. Where that lowers it, the joined cell is also started from the lowest slab's spins, in both directions. Each cell's lowest state counts, and those single points give the energies and the levels.", "check_against_measurements": {"summary": "The works were compared with published values for 30 pairs. The 6 pairs of solid elements, whose values rest on estimated surface energies, were 0.27 J/m² off (root mean square), but the 24 of a metal on a carbide, nitride or boride, mostly measured as liquid drops and then raised by 28% (the median by which the solid metals' calculated surface energies exceed their liquids' measured surface tensions), were 1.3 J/m² too high on average, and their differences hardly beat predicting none (1.15 against 1.26 J/m²). The work functions of 41 faces, nearly all of elements, were 0.31 eV off, and 0.11 eV too low on average. Works between other compounds, and the distance, are unchecked. About a fifth of the library was added after this comparison: most of its magnets, ordered alloys and semimetals, every crystal of over 24 atoms, and those with Pr, Nd or a noble gas.", "properties": {"work of separation": {"bar": "missed, with an error in a change of 1.18 J/m², against a bar of 0.45 and 1.44 for predicting no change", "least_change_taken_as_resolved": "1.45 J/m²"}, "contact potential": {"bar": "missed, with an error in a change of 0.41 eV, against a bar of 0.30 and 0.82 for predicting no change", "least_change_taken_as_resolved": "0.45 eV"}}}, "warnings": ["Nothing tests how far the two crystals would react in time, or whether this interface could be grown. Other faces, endings or oxygen contents can give very different values."], "caution": "Some of these results are doubtful; see the notes after them.", "substrate": {"formula": "Ti", "space_group": "P6_3/mmc", "lattice_lengths_A": [2.93, 2.93, 4.638], "face": "(0001)", "cells_in_the_ending": 1, "outer_planes_before_relaxing": "Ti, Ti at 2.3 Å", "bare_work_function_eV": null}, "film": {"formula": "Fe", "space_group": "Im-3m", "lattice_lengths_A": [2.855, 2.855, 2.855], "face": "(110)", "cells_in_the_ending": 1, "outer_planes_before_relaxing": "Fe, Fe at 2.0 Å", "note": "The lattice lengths are the unstrained crystal's, and the bare levels the strained film's.", "bare_work_function_eV": 4.67}, "fit": "6 cells of Fe(110) on 5 of Ti(0001), with [1-1-1] along [1-100], in 37.2 Å² and 61 atoms; the film is strained by +4.7% and +2.6% in the plane and −4.1% along its normal", "values": {"work_of_separation_J_per_m2": 4.51, "shortest_distance_across_A": 2.35, "contact_potential_eV": null}, "standard_errors": {}, "definitions": {"work_of_separation_J_per_m2": "The energy to part the interface into two relaxed slabs, with the film still strained.", "shortest_distance_across_A": "The shortest distance between an atom of the substrate and one of the film.", "contact_potential_eV": "The film's work function less the substrate's, on the bare faces that join."}, "search": ["the learned potential PET-MAD, with D3's dispersion, relaxed 32 placings, and has a work of separation of 5.84 J/m² for this one", "Ti ends, before relaxing and in one cell of its face, in Ti, Ti at 2.3 Å", "the potential has no spin, and was given Cr in place of Fe", "in the search, ferromagnetic Fe kept its bulk's structure throughout"], "other_endings": [], "bonding": "shortest distance across 2.35 Å (Fe–Ti, the film's atom first); contacts within 1.17 times their covalent radii and 0.7 Å of both atoms' shortest: Fe–Ti 32.3 per nm² at 2.35–3.00 Å", "structure": {"cell_A": [[0.0, 5.075, 0.0], [-7.325, -2.537, 0.0], [0.0, 0.0, 34.56]], "symbols": "Ti Ti Ti Ti Ti Ti Ti Ti Ti Ti Ti Ti Ti Ti Ti Ti Ti Ti Ti Ti Ti Ti Ti Ti Ti Fe Fe Fe Fe Fe Fe Fe Fe Fe Fe Fe Fe Fe Fe Fe Fe Fe Fe Fe Fe Fe Fe Fe Fe Fe Fe Fe Fe Fe Fe Fe Fe Fe Fe Fe Fe", "substrate_atoms": 25, "positions_from_the_learned_potential_A": [[-4.4, 0.85, 6.77], [-5.86, 1.69, 8.94], [-4.39, 0.85, 11.3], [-5.82, 1.7, 13.61], [-4.27, 0.72, 15.96], [-1.47, 0.85, 6.77], [-2.93, 1.69, 8.94], [-1.46, 0.85, 11.3], [-2.93, 1.66, 13.56], [-1.43, 0.92, 15.94], [-2.94, 3.38, 6.77], [-4.39, -0.85, 8.94], [-2.93, 3.38, 11.3], [-4.41, -0.86, 13.57], [-3.07, 3.25, 15.88], [-5.87, -1.69, 6.77], [-7.32, -0.85, 8.94], [-5.86, -1.69, 11.3], [-7.32, -0.83, 13.59], [-5.95, -1.63, 15.98], [-0.01, 3.38, 6.77], [-1.46, 4.23, 8.94], [-0.0, 3.38, 11.3], [-1.46, 4.23, 13.62], [-7.2, 0.97, 15.94], [-3.85, 0.3, 27.79], [-5.07, -0.54, 25.85], [-3.85, 0.3, 23.91], [-5.07, -0.54, 21.98], [-3.85, 0.3, 20.04], [-5.07, -0.54, 18.1], [-3.85, 2.84, 27.79], [-5.07, 1.99, 25.85], [-3.85, 2.84, 23.91], [-5.07, 1.99, 21.98], [-3.85, 2.84, 20.04], [-5.07, 1.99, 18.1], [-1.41, 1.99, 27.79], [-2.63, 1.15, 25.85], [-1.41, 1.99, 23.91], [-2.63, 1.15, 21.98], [-1.41, 1.99, 20.04], [-2.63, 1.15, 18.1], [-6.29, -1.39, 27.79], [-0.19, 0.3, 25.85], [-6.29, -1.39, 23.91], [-0.19, 0.3, 21.98], [-6.29, -1.39, 20.04], [-0.19, 0.3, 18.1], [-1.41, 4.53, 27.79], [-2.63, 3.68, 25.85], [-1.41, 4.53, 23.91], [-2.63, 3.68, 21.98], [-1.41, 4.53, 20.04], [-2.63, 3.68, 18.1], [-6.29, 1.15, 27.79], [-0.19, 2.84, 25.85], [-6.29, 1.15, 23.91], [-0.19, 2.84, 21.98], [-6.29, 1.15, 20.04], [-0.19, 2.84, 18.1]], "relaxed_positions_A": [[-4.4, 0.85, 6.77], [-5.86, 1.69, 8.94], [-4.39, 0.85, 11.3], [-5.85, 1.69, 13.63], [-4.33, 0.77, 15.91], [-1.47, 0.85, 6.77], [-2.93, 1.69, 8.94], [-1.46, 0.85, 11.3], [-2.93, 1.68, 13.59], [-1.46, 0.87, 15.91], [-2.94, 3.38, 6.77], [-4.39, -0.85, 8.94], [-2.93, 3.38, 11.3], [-4.41, -0.86, 13.6], [-3.04, 3.28, 15.88], [-5.87, -1.69, 6.77], [-7.32, -0.85, 8.94], [-5.86, -1.69, 11.3], [-7.33, -0.85, 13.62], [-5.92, -1.67, 15.92], [-0.01, 3.38, 6.77], [-1.46, 4.23, 8.94], [0.0, 3.38, 11.3], [-1.47, 4.23, 13.65], [-7.27, 0.9, 15.92], [-3.85, 0.31, 27.79], [-5.07, -0.54, 25.86], [-3.85, 0.31, 23.92], [-5.07, -0.54, 21.97], [-3.86, 0.33, 20.02], [-5.06, -0.52, 18.05], [-3.85, 2.84, 27.79], [-5.07, 2.0, 25.86], [-3.85, 2.84, 23.92], [-5.07, 2.0, 21.97], [-3.84, 2.86, 20.02], [-5.08, 2.02, 18.02], [-1.4, 2.0, 27.79], [-2.62, 1.15, 25.86], [-1.4, 2.0, 23.92], [-2.63, 1.15, 21.99], [-1.41, 1.99, 20.04], [-2.67, 1.26, 18.06], [-6.29, -1.39, 27.79], [-0.18, 0.31, 25.86], [-6.29, -1.39, 23.92], [-0.17, 0.31, 21.99], [-6.28, -1.4, 20.02], [-0.18, 0.19, 18.06], [-1.4, 4.54, 27.79], [-2.62, 3.69, 25.86], [-1.4, 4.54, 23.92], [-2.63, 3.69, 21.98], [-1.4, 4.54, 20.06], [-2.57, 3.82, 18.13], [-6.29, 1.15, 27.79], [-0.18, 2.84, 25.86], [-6.29, 1.15, 23.92], [-0.18, 2.84, 21.98], [-6.29, 1.15, 20.02], [-0.21, 2.7, 18.13]], "largest_force_eV_per_A": 0.06}, "spins_of_the_non_magnet": ["from parallel spins, Ti's bare slab keeps up to 1.3 µB on Ti, by Hirshfeld's partition, and 11.7 µB in all, and lies 0.43 J/m² below its state with no spin", "from that slab's spins, the joined cell gains next to nothing"], "notes_on_the_results": {"warnings": ["The atoms weren't relaxed again with those spins, and only a few collinear starts were tried. r²SCAN often favours magnetism too much, and the real crystal may have none.", "These values can't be compared with those of a calculation that gives Ti no spin.", "The comparison with measurements was made on an earlier build than these single points, and wasn't repeated on theirs."], "why_null": "Values of bare_work_function_eV and contact_potential_eV that aren't known to be sound are left out."}, "run_times": ["structure search with the learned potential PET-MAD and D3 (61 atoms): 85 s on 16 vCPUs (Intel Xeon).", "r²SCAN+rVV10 relaxation of a slab in our DFT code, 3 runs (25 to 61 atoms): 50 to 1,528 s each on 16 vCPUs (AMD EPYC).", "r²SCAN+rVV10 single point of a slab in our DFT code, 3 runs (25 to 61 atoms): 41 to 593 s each on 16 vCPUs (AMD EPYC, Intel Xeon).", "r²SCAN+rVV10 single point of a slab in our DFT code (25 atoms): 36 s on 8 vCPUs (AMD EPYC).", "r²SCAN+rVV10 single point of a slab, with spin, in our DFT code, 3 runs (25 to 36 atoms): 100 to 182 s each on 8 vCPUs (AMD EPYC).", "r²SCAN+rVV10 single point of a slab, with spin, in our DFT code, 3 runs (61 atoms): 509 to 812 s each on 16 vCPUs (Intel Xeon)."]}